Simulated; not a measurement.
{"formula": "Ba3YbNb2O9", "space_group": "P-3m1", "property": "orbital make-up of the electronic states", "method": {"name": "r²SCAN, with Löwdin's projections of the states", "program": "our DFT code", "known_error": "In our tests on 61 crystals, our DFT code and VASP agreed within 0.05 eV on a centre and 1 point on a share nine times in ten, but another choice of orbitals often changes a share by 10 to 60% of itself, and typically moves a centre by 0.1 eV, or by 0.3 for an early metal's d and 0.7 for a metal's p."}, "notes": ["Our DFT code projects the states on free atoms' orbitals, made orthogonal by Löwdin's method, and our own script averages over energy, so counts and shares are approximate.", "A shell's centre is the mean energy of the middle 80% of its filled states, over all its element's atoms, and its marks are the means around their 10% and 90% points. Its count includes its share of the bonds, so a formally empty shell has one too.", "What a shell has below the lowest energy that is counted, as in the 2s bands of N, O and F, is left out, so its count can be short.", "Energies are from the Fermi level, and states are counted down to −12 eV, or −17 for Ba 5p. A shell may have gaps between its marks, so its centre is a mean and needn't be a level. Weight in a distant band can pull a mark far out, and the centre too.", "Densities of states are of both spins, and are converged to about 5%, except beside narrow peaks and in dips. Those at the Fermi level are averaged over about 0.1 eV, so beside a steep edge they take in its tail.", "The rest of the states lies in shells that aren't named, such as most elements' outer s, or in no orbital, as between the atoms. Most metals' empty p shells aren't projected on, so their neighbours' counts and shares take in part of that weight.", "The empty d shell of Ba is projected on for the shares, and not for the counts.", "The d shells of Ba and Yb are wide enough to take in part of the neighbours' states, so their weight in the filled states and at the Fermi level can be too high.", "These states are calculated without spin–orbit coupling, which would split Ba 5p and Yb 4f.", "The remaining notes are on the crystal's structure and ground state.", "r²SCAN binds trivalent Yb too weakly, by about 0.6 eV for each Yb atom beyond its usual error, and divalent YbCl₂ by 0.4, in our tests against measurement. It also puts Yb's filled 4f levels too high, which narrows the gap of a compound of divalent Yb or closes it.", "r²SCAN can give a metal moments that are too large, or that the real one lacks, and can choose the wrong order."], "caution": "The crystal's structure or ground state is in some doubt; see the notes after the results.", "values": {"filled_shells": {"Ba 5p": {"electrons_per_atom": 5.9, "centre_eV": -14.02, "lower_mark_eV": -14.3, "upper_mark_eV": -13.0}, "Yb 5d": {"electrons_per_atom": 1.1, "centre_eV": -5.56, "lower_mark_eV": -7.1, "upper_mark_eV": -3.9}, "Yb 4f": {"electrons_per_atom": 13.4, "centre_eV": -0.9, "lower_mark_eV": -1.3, "upper_mark_eV": -0.4}, "Nb 4d": {"electrons_per_atom": 2.6, "centre_eV": -6.46, "lower_mark_eV": -7.5, "upper_mark_eV": -3.5}, "O 2p": {"electrons_per_atom": 5.0, "centre_eV": -5.17, "lower_mark_eV": -7.0, "upper_mark_eV": -3.9}}, "states_at_the_fermi_level_per_eV_per_atom": 0.41, "mean_states_per_eV_per_atom_in_ranges_from_the_fermi_level": {"−1.5 to 0 eV": 0.59, "−0.3 to 0 eV": 0.21, "0 to 0.3 eV": 0.3, "0 to 1.5 eV": 0.4}, "shares_at_the_fermi_level_percent": {"Yb 4f": 62, "Nb 4d": 26, "O 2p": 5, "Yb 5d": 3, "Ba 5d": 3, "the rest": 1}, "states_at_the_fermi_level_per_eV_per_atom_of_its_element": {"Ba 5d": 0.053, "Yb 5d": 0.18, "Yb 4f": 3.85, "Nb 4d": 0.82, "O 2p": 0.032}}, "structure": {"cell": {"a": 5.91, "c": 7.263}, "sites": [["Ba", "1a", 0, 0, 0], ["Ba", "2d", "1/3", "2/3", 0.3292], ["Yb", "1b", 0, 0, 0.5], ["Nb", "2d", "1/3", "2/3", 0.8324], ["O", "3e", 0.5, 0, 0], ["O", "6i", 0.1758, 0.8242, 0.683]], "relaxed_in": "r²SCAN", "starting_structure": "a guess, made by putting other elements into another crystal's structure, and relaxing or resizing it with learned potentials"}, "ground_state": {"method": "r²SCAN", "program": "our DFT code", "energy_above_hull_meV_per_atom": 0, "magnetic_order": "ferrimagnetic", "kind_of_order_is_decided_in_this_method": false}, "notes_on_the_results": {"notes": ["Within 1.5 eV of the Fermi level the density of states, per eV and atom and averaged over about 0.1 eV, is highest (2.13) at −1.00 eV. It stays above half of that from −1.13 to −0.88 eV. Unaveraged, it is under 0.002, as in a gap or a very light band, from about −1.47 to −1.12 eV.", "The remaining notes are on the crystal's structure and ground state.", "With an open 4f shell on Yb, the crystal may really have a gap: in our tests r²SCAN left none in NaYbS₂, to which HSE06 gave 2.2 eV."]}, "run_times": {"this_property": ["Our DFT code, r²SCAN single point with density of states, 4 runs (15 atoms, 1,521-point k-mesh for the density of states, spin-polarised): from 3.2 min to 7.5 min (both of those: 245 k-points) on 16 vCPUs, summing to 24 min.", "Of these, the runs added for the analysis of the shells (methods run: r²SCAN) used 2.8 vCPU-hours.", "Of these, the runs added for the analysis of the Fermi level (methods run: r²SCAN) used 3.6 vCPU-hours.", "A calculation may also rest on runs that weren't added for it."]}}